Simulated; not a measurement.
{"formula": "Sc5Mg4Ti", "space_group": "P4/mmm", "property": "orbital make-up of the electronic states", "method": {"name": "r²SCAN, with Löwdin's projections of the states", "program": "our DFT code", "known_error": "In our tests on 61 crystals, our DFT code and VASP agreed within 0.05 eV on a centre and 1 point on a share nine times in ten, but another choice of orbitals often changes a share by 10 to 60% of itself, and typically moves a centre by 0.1 eV, or by 0.3 for an early metal's d and 0.7 for a metal's p."}, "notes": ["Our DFT code projects the states on free atoms' orbitals, made orthogonal by Löwdin's method, and our own script averages over energy, so counts and shares are approximate.", "A shell's centre is the mean energy of the middle 80% of its filled states, over all its element's atoms, and its marks are the means around their 10% and 90% points. Its count includes its share of the bonds, so a formally empty shell has one too.", "Energies are from the Fermi level, and states are counted down to −17 eV. A shell may have gaps between its marks, so its centre is a mean and needn't be a level. Weight in a distant band can pull a mark far out, and the centre too.", "Densities of states are of both spins, and are converged to about 5%, except beside narrow peaks and in dips. Those at the Fermi level are averaged over about 0.1 eV, so beside a steep edge they take in its tail.", "The rest of the states lies in shells that aren't named, such as most elements' outer s, or in no orbital, as between the atoms. Most metals' empty p shells aren't projected on, so their neighbours' counts and shares take in part of that weight.", "The d shell of Sc is wide enough to take in part of the neighbours' states, so its weight in the filled states and at the Fermi level can be too high."], "structure": {"cell": {"a": 3.223, "c": 22.011}, "sites": [["Sc", "1a", 0, 0, 0], ["Sc", "2g", 0, 0, 0.204], ["Sc", "2g", 0, 0, 0.4102], ["Mg", "2h", 0.5, 0.5, 0.102], ["Mg", "2h", 0.5, 0.5, 0.3053], ["Ti", "1d", 0.5, 0.5, 0.5]], "relaxed_in": "r²SCAN", "starting_structure": "a calculated one from the Alexandria database"}, "values": {"filled_shells": {"Sc 3d": {"electrons_per_atom": 2.0, "centre_eV": -0.99, "lower_mark_eV": -2.5, "upper_mark_eV": -0.2}, "Ti 3d": {"electrons_per_atom": 3.0, "centre_eV": -0.88, "lower_mark_eV": -1.9, "upper_mark_eV": -0.2}}, "states_at_the_fermi_level_per_eV_per_atom": 0.78, "mean_states_per_eV_per_atom_in_ranges_from_the_fermi_level": {"−1.5 to 0 eV": 0.93, "−0.3 to 0 eV": 0.87, "0 to 0.3 eV": 1.13, "0 to 1.5 eV": 1.18}, "shares_at_the_fermi_level_percent": {"Sc 3d": 66, "Ti 3d": 15, "the rest": 19}, "states_at_the_fermi_level_per_eV_per_atom_of_its_element": {"Sc 3d": 1.03, "Ti 3d": 1.18}}, "ground_state": {"method": "r²SCAN", "program": "our DFT code", "energy_above_hull_meV_per_atom": 38, "magnetic_order": "none"}, "notes_on_the_results": {"notes": ["Within 1.5 eV of the Fermi level the density of states, per eV and atom and averaged over about 0.1 eV, is highest (1.55) at +1.20 eV. Within 1.5 eV of the Fermi level it is lowest (0.64) at −1.35 eV."]}, "run_times": {"this_property": ["Our DFT code, r²SCAN single point with density of states (10 atoms, 363 k-points, 1,200-point k-mesh for the density of states): 20 s on 16 vCPUs (AMD EPYC)."]}}